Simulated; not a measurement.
{"title": "As (second layer) + Si (top layer) → As (top layer) + Si (second layer), on Si(001)-2×1, strained by +3.0% in its plane", "sort": "direct exchange between the top two layers", "process": "epitaxy on Si from the vapour, or its doping, pretreatment or contamination", "equation": "As (second layer) + Si (top layer) → As (top layer) + Si (second layer)", "surface": "Si(001)-2×1, strained by +3.0% in its plane: rows of dimers, eight to a cell. It is clean.", "series": [{"series": "direct exchange between the top two layers, as the strain changes (dopant: As; crystal: Si; face: (001)-2×1; cover: none)", "what_changes": "the strain", "here": "strained by +3.0% in its plane"}, {"series": "direct exchange between the top two layers, as the dopant changes (crystal: Si; face: (001)-2×1; cover: none; strain: strained by +3.0% in its plane)", "what_changes": "the dopant", "here": "As"}], "method": {"slab": "The slab has 7 atomic layers, and was built, before its strain, at the bulk's r²SCAN+rVV10 lattice constants. Its lowest two layers are held, as is the underside's ending of H. The top's reconstruction and cover were chosen, and weren't tested against others. For this record DFT relaxed all but the 64 held atoms of the slab's 144 (Si₁₁₁AsH₃₂), in a periodic cell of 15.84 by 15.84 Å at 90° (2.51 nm²) that is 22.5 Å high.", "dft": "Plane-wave PAW DFT in our DFT code, with a cutoff of 510 eV (around which the plane waves fade out), the single k-point (0.25, 0.25), Gaussian smearing of 0.02 eV and a dipole correction. Structures were converged on r²SCAN+rVV10's own forces, to 0.03 eV/Å unless a doubt says otherwise, by our optimiser, in which a learned potential only chooses the next point. Each energy is then a single point with a search for lower electronic states, magnetic ones included. The values in HSE06-D3(BJ), rev-vdW-DF2 and RPBE are such single points on r²SCAN+rVV10's structures, and not those methods' own minima or saddles. RPBE has no dispersion term, so can put a state that dispersion binds, as it does a large adsorbed molecule, far too high.", "search": "Paths were searched with the potential PET-MAD (PET-MAD-S 1.6, learned from r²SCAN without spin), with D3(BJ) added. It relaxed 32 chains of images to 2 given ends, and found 32 paths, repeats included. 3 of the lowest paths were then tried in DFT. The record gives one that runs downhill from the gas if there is one, and otherwise the lowest, preferring those without side reactions. Each saddle has a negative curvature in DFT, and was followed down on both sides. A lower path, or another reaction altogether, may exist.", "zero_point_terms": "They are harmonic, from the vibrations of 7 atoms at and around the reacting bonds, with all the others held. Each is for r²SCAN+rVV10's own states, and needn't suit a method whose value is between others.", "warnings": "The optimiser's points go through the program's interface for dynamics, which can warn of a trajectory's energy whenever the search jumps to an unrelated structure. A real change of electronic state at a given structure shows against its single point, and is then listed as a doubt."}, "known_errors": ["This sort of step hasn't been checked against measurements. Where 17 of our saddles' energies from the gas were set against experiments, mostly for small molecules on silicon and metals, r²SCAN+rVV10 was off by 0.38 eV on average (70% of their mean size), and too low in 16. On the same structures the error was 0.30 eV (55%) in rev-vdW-DF2, 0.28 eV (51%) in RPBE.", "In 94 random steps of this kind, a second search with two to four times the tries found a path more than 0.1 eV lower, or one with no barrier, in 6, where barriers averaged 1.0 eV. Six slower ones hadn't ended, and neither search can find a mechanism that wasn't among its routes.", "On our structures, mostly of non-metals, VASP's single points repeated 133 of r²SCAN+rVV10's barriers to 0.008 eV on average (1% of their mean size), and 159 reaction energies to 0.012 eV (1%). A finer k-mesh moved such values by under 0.01 eV on average (under 1%), and by 0.17 eV at most.", "Energies are electronic ones, extrapolated to no smearing, with no zero-point, thermal or entropy terms and no spin–orbit coupling. They hold for this slab and coverage, and the slab's size wasn't varied for this case."], "doubts": ["Some of these results are doubtful; see the notes after them."], "reacting_bonds": {"site_and_mechanism": "the two bonded atoms swap places directly, with no adatom or vacancy to help"}, "outcome": "5 saddles were found on the path.", "values": [{"quantity": "barrier", "definition": "The energy of saddle 2 less that of the surface before the step. It's the path's largest rise from a minimum to a later saddle.", "eV": {"r²SCAN+rVV10": 1.26, "HSE06-D3(BJ)": 1.44, "rev-vdW-DF2": 1.14, "RPBE": 1.16}, "agreement": "The slab's 3 methods with dispersion span 0.30 eV, or 24% of r²SCAN+rVV10's value.", "zero_point_term_to_add_eV": {"r²SCAN+rVV10": -0.02}}, {"quantity": "reverse barrier", "definition": "The energy of saddle 2 less that of intermediate 5. It's the largest such rise on the way back from the path's end.", "eV": {"r²SCAN+rVV10": 2.18, "HSE06-D3(BJ)": 2.25, "rev-vdW-DF2": 1.83, "RPBE": 1.81}, "agreement": "The slab's 3 methods with dispersion span 0.42 eV, or 19% of r²SCAN+rVV10's value.", "zero_point_term_to_add_eV": {"r²SCAN+rVV10": -0.04}}, {"quantity": "reaction energy", "definition": "The energy of the path's end less that of the surface before the step. It's negative where the step releases energy. The product is the minimum in which this path ends, and may not be the lowest.", "eV": {"r²SCAN+rVV10": -0.9, "HSE06-D3(BJ)": -0.77, "rev-vdW-DF2": -0.51, "RPBE": -0.48}, "agreement": "The slab's 3 methods with dispersion agree on the sign, and span 0.39 eV, or 43% of r²SCAN+rVV10's value. RPBE, without dispersion, has the same sign as r²SCAN+rVV10.", "zero_point_term_to_add_eV": {"r²SCAN+rVV10": 0.02}}], "rate_constants": {"about": "log₁₀ of rates in s⁻¹ over one saddle at one site, by harmonic transition-state theory. Each takes its method's energies, and r²SCAN+rVV10's quantum vibrations of the atoms that the zero-point terms cover, with those under 50 cm⁻¹ raised to that. The spread is that of the methods with dispersion. It isn't the whole error, since tunnelling, other paths, anharmonic motion and the other atoms' entropy are left out. None is given where a barrier is too low for the theory, or from a molecule that the method binds by under 3kT. They haven't been checked against measurements, and aren't rates of growth or etching.", "tables": [{"of": "From the surface before the step over saddle 2.", "rates": [{"celsius": 400, "log10_per_second": {"r²SCAN+rVV10": 3.6, "HSE06-D3(BJ)": 2.3, "rev-vdW-DF2": 4.5, "RPBE": 4.4}, "spread_in_decades": 2.2}, {"celsius": 600, "log10_per_second": {"r²SCAN+rVV10": 5.8, "HSE06-D3(BJ)": 4.8, "rev-vdW-DF2": 6.5, "RPBE": 6.4}, "spread_in_decades": 1.7}, {"celsius": 800, "log10_per_second": {"r²SCAN+rVV10": 7.2, "HSE06-D3(BJ)": 6.3, "rev-vdW-DF2": 7.7, "RPBE": 7.6}, "spread_in_decades": 1.4}, {"celsius": 1000, "log10_per_second": {"r²SCAN+rVV10": 8.1, "HSE06-D3(BJ)": 7.4, "rev-vdW-DF2": 8.6, "RPBE": 8.5}, "spread_in_decades": 1.2}]}, {"of": "Backwards from intermediate 5 over saddle 2.", "rates": [{"celsius": 400, "log10_per_second": {"r²SCAN+rVV10": -3.0, "HSE06-D3(BJ)": -3.5, "rev-vdW-DF2": -0.4, "RPBE": -0.3}, "spread_in_decades": 3.1}, {"celsius": 600, "log10_per_second": {"r²SCAN+rVV10": 0.7, "HSE06-D3(BJ)": 0.3, "rev-vdW-DF2": 2.7, "RPBE": 2.8}, "spread_in_decades": 2.4}, {"celsius": 800, "log10_per_second": {"r²SCAN+rVV10": 3.1, "HSE06-D3(BJ)": 2.7, "rev-vdW-DF2": 4.7, "RPBE": 4.8}, "spread_in_decades": 2.0}, {"celsius": 1000, "log10_per_second": {"r²SCAN+rVV10": 4.7, "HSE06-D3(BJ)": 4.4, "rev-vdW-DF2": 6.0, "RPBE": 6.1}, "spread_in_decades": 1.6}]}]}, "notes": ["Where two minima follow each other on the path, the saddle between them wasn't located. They can differ in conformation or in bonding.", "HSE06-D3(BJ)'s values are less sure, since the program warned of the surface before the step, saddle 1, saddle 2, saddle 3, saddle 4, intermediate 5, saddle 5 and the path's end (dispersion reference change, gap may close).", "rev-vdW-DF2's values are less sure, since the program warned of saddle 4, saddle 5 and the path's end (unconfirmed state, changed order).", "RPBE's values are less sure, since the program warned of saddle 5 (changed order, unconfirmed state)."], "states": {"about": "All of these are r²SCAN+rVV10's, unless a key names another method. An atom's number is its place in the cell, and a bonded neighbour is any atom within about 1.3 times the sum of the covalent radii, which at a saddle can be a mere contact. Energies count from the surface before the step, with any arriving gas far away. An imaginary wavenumber is from DFT's curvature along a direction that the optimiser's model gave, so its size is a lower limit. Bader's charges are left out where their basins were doubtful, and on a slab with covalent bonds between like atoms, where their signs can mislead. Löwdin's are on another scale, and are too positive by the electrons that their orbitals miss, as their mean shows. Atoms' moments are Hirshfeld's. A slab's gap and edges are those of the whole thin slab at its k-points, surface states and underside included, so they aren't the material's own. Those points omit Γ, so they can overstate even the slab's gap, and serve only to compare states. The dipole is the whole cell's, and is positive where its positive end is on top.", "in_order": [{"state": "the surface before the step", "is": "a minimum", "energy_eV": 0.0, "bonded_neighbours_Å": {"As23": "Si11 2.41, Si39 2.43, Si38 2.50, Si7 2.53", "Si11": "Si12 2.32, Si27 2.33, As23 2.41"}, "loewdin_charges_e": {"As23": 0.02, "Si11": 0.23, "mean of all atoms": 0.04}, "moments_muB": {"cell": 1.0, "Si13": 0.43, "Si14": -0.33, "Si8": 0.22, "Si11": 0.13}, "gap_eV": {"r²SCAN+rVV10": 0.36, "HSE06-D3(BJ)": 0.5}, "band_edges_from_the_vacuum_eV": {"r²SCAN+rVV10": {"highest_filled": -5.12, "lowest_empty": -4.75}, "HSE06-D3(BJ)": {"highest_filled": -5.11, "lowest_empty": -4.6}}, "dipole_e_Å": -0.35}, {"state": "the path's start", "is": "a minimum", "energy_eV": 0.0}, {"state": "saddle 1", "is": "a saddle", "energy_eV": 0.85, "imaginary_wavenumber_per_cm": 128, "bonded_neighbours_Å": {"As23": "Si7 2.34, Si11 2.38, Si38 2.47", "Si11": "As23 2.38, Si12 2.39, Si27 2.41, Si39 2.53"}, "loewdin_charges_e": {"As23": -0.04, "Si11": 0.17, "mean of all atoms": 0.04}, "moments_muB": {"cell": 1.0, "Si13": 0.43, "Si14": -0.32, "Si8": 0.31, "Si7": -0.19}, "gap_eV": {"r²SCAN+rVV10": 0.35, "HSE06-D3(BJ)": 0.6}, "dipole_e_Å": -0.34, "other_bonds_since_the_reactants": "Si11–Si39 formed, and As23–Si39 parted"}, {"state": "intermediate 1", "is": "a minimum", "energy_eV": 0.2, "other_bonds_since_the_reactants": "Si11–Si39 formed, and As23–Si39 parted"}, {"state": "intermediate 2", "is": "a minimum", "energy_eV": 1.22, "other_bonds_since_the_reactants": "Si11–Si38, Si11–Si39 and Si15–Si43 formed, and Si11–Si12, As23–Si38 and As23–Si39 parted"}, {"state": "saddle 2", "is": "a saddle", "energy_eV": 1.26, "imaginary_wavenumber_per_cm": 22, "bonded_neighbours_Å": {"As23": "Si7 2.32, Si11 2.36", "Si11": "As23 2.36, Si39 2.44, Si38 2.47, Si27 2.59"}, "loewdin_charges_e": {"As23": -0.06, "Si11": 0.14, "mean of all atoms": 0.04}, "moments_muB": {"cell": 1.0, "As23": 0.56, "Si13": 0.43, "Si14": -0.33}, "gap_eV": {"r²SCAN+rVV10": 0.42, "HSE06-D3(BJ)": 0.65}, "dipole_e_Å": -0.15, "other_bonds_since_the_reactants": "Si11–Si38, Si11–Si39 and Si15–Si43 formed, and Si11–Si12, As23–Si38 and As23–Si39 parted"}, {"state": "intermediate 3", "is": "a minimum", "energy_eV": 1.08, "other_bonds_since_the_reactants": "Si11–Si38, Si11–Si39, Si12–As23 and Si12–Si39 formed, and Si11–Si12, As23–Si38 and As23–Si39 parted"}, {"state": "saddle 3", "is": "a saddle", "energy_eV": 1.12, "imaginary_wavenumber_per_cm": 151, "bonded_neighbours_Å": {"As23": "Si11 2.37, Si7 2.47, Si12 2.50", "Si11": "As23 2.37, Si39 2.45, Si38 2.51, Si27 2.55"}, "loewdin_charges_e": {"As23": -0.03, "Si11": 0.14, "mean of all atoms": 0.04}, "moments_muB": {"cell": 1.0, "Si13": 0.43, "Si14": -0.33, "Si12": 0.27, "Si8": 0.22}, "gap_eV": {"r²SCAN+rVV10": 0.21, "HSE06-D3(BJ)": 0.42}, "dipole_e_Å": -0.14, "other_bonds_since_the_reactants": "Si7–Si39, Si11–Si38, Si11–Si39 and Si12–As23 formed, and Si11–Si12, As23–Si38 and As23–Si39 parted"}, {"state": "intermediate 4", "is": "a minimum", "energy_eV": 1.0, "other_bonds_since_the_reactants": "Si11–Si38, Si11–Si39 and Si12–As23 formed, and Si11–Si12, As23–Si38 and As23–Si39 parted"}, {"state": "saddle 4", "is": "a saddle", "energy_eV": 1.16, "imaginary_wavenumber_per_cm": 134, "bonded_neighbours_Å": {"As23": "Si11 2.37, Si7 2.49, Si12 2.56", "Si11": "As23 2.37, Si39 2.39, Si38 2.45, Si7 2.56"}, "loewdin_charges_e": {"As23": -0.04, "Si11": 0.09, "mean of all atoms": 0.04}, "moments_muB": {"cell": 1.0, "Si12": 0.46, "Si8": 0.44, "Si13": 0.43, "Si14": -0.33}, "gap_eV": {"r²SCAN+rVV10": 0.33, "HSE06-D3(BJ)": 0.56}, "dipole_e_Å": -0.12, "other_bonds_since_the_reactants": "Si7–Si11, Si11–Si38, Si11–Si39 and Si12–As23 formed, and Si11–Si12, Si11–Si27, As23–Si38 and As23–Si39 parted"}, {"state": "intermediate 5", "is": "a minimum", "energy_eV": -0.91, "bonded_neighbours_Å": {"As23": "Si12 2.42, Si27 2.44, Si11 2.46", "Si11": "Si7 2.35, Si39 2.36, Si38 2.42, As23 2.46"}, "loewdin_charges_e": {"As23": -0.09, "Si11": 0.11, "mean of all atoms": 0.04}, "moments_muB": {"cell": -1.0, "Si12": -0.48, "Si13": 0.43, "Si8": -0.42, "Si7": 0.34}, "gap_eV": {"r²SCAN+rVV10": 0.39, "HSE06-D3(BJ)": 0.62}, "dipole_e_Å": -0.21, "other_bonds_since_the_reactants": "Si7–Si11, Si11–Si38, Si11–Si39, Si12–As23 and As23–Si27 formed, and Si7–As23, Si11–Si12, Si11–Si27, As23–Si38 and As23–Si39 parted"}, {"state": "saddle 5", "is": "a saddle", "energy_eV": -0.9, "imaginary_wavenumber_per_cm": 45, "bonded_neighbours_Å": {"As23": "Si27 2.43, Si12 2.43, Si11 2.45", "Si11": "Si39 2.35, Si7 2.39, Si38 2.43, As23 2.45"}, "loewdin_charges_e": {"As23": -0.1, "Si11": 0.14, "mean of all atoms": 0.04}, "moments_muB": {"cell": -1.0, "Si12": -0.55, "Si4": -0.43, "Si13": 0.43, "Si3": 0.43}, "gap_eV": {"r²SCAN+rVV10": 0.4, "HSE06-D3(BJ)": 0.64}, "dipole_e_Å": -0.2, "other_bonds_since_the_reactants": "Si7–Si11, Si11–Si38, Si11–Si39, Si12–As23 and As23–Si27 formed, and Si7–As23, Si11–Si12, Si11–Si27, As23–Si38 and As23–Si39 parted"}, {"state": "the path's end", "is": "a minimum", "energy_eV": -0.9, "bonded_neighbours_Å": {"As23": "Si27 2.43, Si12 2.44, Si11 2.45", "Si11": "Si39 2.35, Si7 2.39, Si38 2.43, As23 2.45"}, "loewdin_charges_e": {"As23": -0.1, "Si11": 0.14, "mean of all atoms": 0.04}, "moments_muB": {"cell": -1.0, "Si12": -0.55, "Si4": -0.43, "Si13": 0.43, "Si3": 0.43}, "gap_eV": {"r²SCAN+rVV10": 0.41, "HSE06-D3(BJ)": 0.65}, "dipole_e_Å": -0.2, "other_bonds_since_the_reactants": "Si7–Si11, Si11–Si38, Si11–Si39, Si12–As23 and As23–Si27 formed, and Si7–As23, Si11–Si12, Si11–Si27, As23–Si38 and As23–Si39 parted"}]}, "structures": {"about": "Positions in Å of the reacting groups and the atoms that hold them, with the vacuum along +z. The slab is periodic in its plane, so two bonded atoms may be printed a cell apart. The minima and saddles are r²SCAN+rVV10's.", "the path's start": "Si7 8.65 3.93 15.08; Si11 8.98 8.01 14.21; Si12 11.17 7.89 14.98; As23 8.06 5.88 13.58; Si27 8.02 10.05 13.61; Si38 5.89 5.95 12.35; Si39 9.96 5.91 12.07", "saddle 1": "Si7 8.72 3.83 14.76; Si11 9.05 7.64 13.92; Si12 11.15 7.85 15.03; As23 7.58 5.78 14.16; Si27 8.08 9.81 13.49; Si38 5.84 5.88 12.41; Si39 10.05 6.17 12.13", "saddle 2": "Si7 8.96 4.05 14.60; Si11 7.99 6.82 13.58; Si12 10.93 7.78 14.65; As23 8.06 5.86 15.74; Si27 7.96 9.40 13.47; Si38 5.95 6.07 12.40; Si39 9.90 6.07 12.25", "saddle 3": "Si7 9.32 4.36 14.47; Si11 8.09 6.96 13.51; Si12 10.97 7.53 14.62; As23 8.96 6.49 15.67; Si27 7.92 9.51 13.43; Si38 5.98 6.09 12.45; Si39 9.91 5.99 12.19", "saddle 4": "Si7 9.00 4.37 14.49; Si11 8.11 6.55 13.47; Si12 11.16 7.57 14.92; As23 8.95 6.55 15.69; Si27 7.94 9.55 13.52; Si38 5.96 6.02 12.42; Si39 9.97 5.99 12.08", "saddle 5": "Si7 8.58 4.01 14.93; Si11 8.08 5.93 13.60; Si12 10.99 7.91 14.68; As23 8.58 7.88 14.99; Si27 8.06 9.79 13.58; Si38 5.96 5.95 12.42; Si39 9.88 5.96 12.09", "the path's end": "Si7 8.58 4.01 14.91; Si11 8.08 5.94 13.60; Si12 10.99 7.91 14.70; As23 8.57 7.89 14.99; Si27 8.06 9.80 13.58; Si38 5.95 5.95 12.42; Si39 9.88 5.96 12.09"}, "notes_on_the_results": {"doubts": ["In at least one state a bare dimer is flat, with opposed spins, where the clean face's are buckled. ", "Intermediate 2 lies 1.02 eV above intermediate 1. No path up to it was converged, so a higher saddle may lie there.", "The program warned of the electronic state or energy of intermediate 1 (changed order).", "The program warned of the electronic state or energy of intermediate 5 (changed order).", "The single point of saddle 5 has a force of 0.13 eV/Å, where the run that made its structure had 0.02.", "The program warned of the electronic state or energy of saddle 5 (changed order, unconfirmed state).", "The single point of the path's end has a force of 0.10 eV/Å, where the run that made its structure had 0.02.", "The program warned of the electronic state or energy of the path's end (changed order, unconfirmed state)."]}, "run_times": ["r²SCAN+rVV10 relaxation in our DFT code, with the learned potential PET-MAD choosing the steps, 5 runs (144 atoms): 311 to 933 s each on 16 vCPUs (AMD EPYC).", "r²SCAN+rVV10 single point in our DFT code, with a search for lower electronic states, 17 runs (144 atoms): 185 to 711 s each on 16 vCPUs (AMD EPYC, Intel Xeon).", "search for the step's paths with the learned potential PET-MAD and D3(BJ) (144 atoms): 3,437 s on 16 vCPUs (Intel Xeon).", "r²SCAN+rVV10 search for saddles and their ends in our DFT code, with the learned potential PET-MAD choosing the steps (144 atoms): 22,429 s on 16 vCPUs (AMD EPYC).", "rev-vdW-DF2 single point in our DFT code, with a search for lower electronic states (144 atoms): 390 s on 16 vCPUs (AMD EPYC).", "RPBE single point in our DFT code, with a search for lower electronic states (144 atoms): 270 s on 16 vCPUs (AMD EPYC).", "HSE06-D3(BJ) single point in our DFT code, with a search for lower electronic states (144 atoms): 34 s on one H200.", "rev-vdW-DF2 single points on 7 structures in our DFT code, with a search for lower electronic states (144 atoms): 2,961 s on 16 vCPUs (AMD EPYC).", "RPBE single points on 7 structures in our DFT code, with a search for lower electronic states (144 atoms): 2,782 s on 16 vCPUs (Intel Xeon).", "HSE06-D3(BJ) single points on 7 structures in our DFT code, with a search for lower electronic states (144 atoms): 220 s on one H200.", "r²SCAN+rVV10 force constants by finite differences in our DFT code, 8 runs (144 atoms): 1,377 to 4,729 s each on 16 vCPUs (AMD EPYC, Intel Xeon)."]}